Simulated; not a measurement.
{"formula": "La2CoNi3As4", "space_group": "P-4m2", "property": "magnetic ground state among collinear orders", "method": {"name": "r²SCAN", "program": "dft", "known_error": "On metals of V to Ni other than oxides and halides in our tests, it told rightly whether a magnet has a net moment or is an antiferromagnet in 82 of 96, made strong magnets' net moments 14% too large on average, and gave moments to 13 of 22 that have no magnetic order. Its competing phases and elements may have used any of our builds. Put on one zero, their energies agreed within 0.13 meV per atom in nine of ten, but about one magnetic run in fifty ended in another state."}, "notes": ["The moments are spins alone, and a site's is that within a sphere whose radius is about 0.4 of its atom's shortest bond.", "A label such as Ni1 counts that element's sites, in the structure's order.", "The polarisation is averaged over about 0.1 eV.", "Moments that are too large can reverse the polarisation's sign, as they do in iron.", "r²SCAN puts the magnetic metals Cr, Fe and Co too low in energy beside many of their compounds, so one that has been made can seem unstable, most of all where that element is among its competing phases.", "In our tests r²SCAN made most magnetic metals' net moments too large, a few by over half. A weak moment can be several times too large, and even a large one may not be real."], "caution": "Some of these results are doubtful; see the notes after them.", "values": {"magnetic_order": "ferromagnetic", "kind_of_order_is_decided_in_this_method": false, "net_moment_μB_per_formula_unit": 1.57, "magnetisation_T": 0.11, "site_moments_μB": {"La": -0.04, "Co": 1.51, "Ni1": 0.34, "Ni2": -0.05}, "spin_polarisation_at_fermi_level_percent": 28, "list_of_orders": [{"order": "parallel spins", "energy_meV_per_magnetic_atom": 0}, {"order": "spins opposed in none of the Co–Co pairs at 4.23 Å and all at 9.54 Å", "energy_meV_per_magnetic_atom": 4.5}, {"order": "spins opposed in 1/4 of the Co–Co pairs at 4.23 Å and none at 9.54 Å", "energy_meV_per_magnetic_atom": 41}, {"order": "spins opposed in half of the Co–Co pairs at 4.23 Å and all at 9.54 Å", "energy_meV_per_magnetic_atom": 77}, {"order": "spins opposed in all of the Co–Co pairs at 4.23 Å and all at 9.54 Å", "energy_meV_per_magnetic_atom": 80}]}, "structure": {"cell": {"a": 4.233, "c": 9.536}, "sites": [["La", "2g", 0, 0.5, 0.2481], ["Co", "1a", 0, 0, 0], ["Ni", "1b", 0.5, 0.5, 0], ["Ni", "2g", 0, 0.5, 0.6141], ["As", "1c", 0.5, 0.5, 0.5], ["As", "1d", 0, 0, 0.5], ["As", "2g", 0, 0.5, 0.8691]], "relaxed_in": "r²SCAN", "starting_structure": "a calculated one from the Alexandria database"}, "ground_state": {"method": "r²SCAN", "program": "dft", "energy_above_hull_meV_per_atom": 14}, "notes_on_the_results": {"notes": ["By their coarse meshes of k-points, the list's energies can be several meV off.", "The magnetic order is undecided, since the lowest states are too close to rank with confidence. One of them has opposed spins and no net moment, and the values are for another.", "This is the lowest state found from nine collinear starts. The list's distances and energies, per Co, are from rougher runs with fewer k-points, on the structure relaxed from parallel spins. With the full k-points, and relaxed only where that promised a gain, the best other state lies 1.9 meV per Co higher. The list leaves out further states, from +78 up."]}}